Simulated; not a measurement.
{"formula": "Rb2AgGdF6", "space_group": "Fm-3m", "property": "refractive index and optical absorption", "method": {"name": "r²SCAN by independent particles, moved to HSE06's gap, without excitons, local fields, phonons or spin–orbit coupling", "program": "dft", "known_error": "We have no test on magnets, and in our tests on 54 other crystals with direct gaps over 1.2 eV, it missed the refractive index measured below the gap by 3% on average."}, "notes": ["In a magnet one shift for all transitions is crude, and those within an ion's own shell, which colour many such crystals, are missing. r²SCAN misplaces the f levels of Gd, so the transitions from or to them are unreliable.", "The onsets rest on HSE06's gap, which is too narrow in such halides, and leave out excitons, which lower a real edge and so take back part of that error. In our tests on five, that gap lay from 1.5 eV under the measured edge of absorption to 0.3 above it.", "The remaining notes are on the crystal's structure and ground state.", "The gap of a halide in r²SCAN is typically 25 to 35% too narrow, by our tests.", "r²SCAN can choose the wrong magnetic order, or give one to a crystal that really has none."], "caution": "The crystal's structure or ground state is in some doubt; see the notes after the results.", "structure": {"cell": {"a": 9.187}, "sites": [["Rb", "8c", 0.25, 0.25, 0.25], ["Ag", "4a", 0, 0, 0], ["Gd", "4b", 0.5, 0.5, 0.5], ["F", "24e", 0.2609, 0, 0]], "relaxed_in": "r²SCAN", "starting_structure": "a guess, made by putting other elements into another crystal's structure, and relaxing or resizing it with learned potentials"}, "values": {"refractive_index_at_long_wavelengths": 1.49, "electronic_permittivity": 2.22, "refractive_index_at_589_nm": 1.5, "abbe_number": 71, "onset_of_direct_absorption_at_1_per_μm_eV": 5.84, "onset_above_band_gap_eV": 1.32, "onset_of_direct_absorption_at_10_per_μm_eV": 5.98, "direct_absorption_at_589_nm_per_μm": 0, "efficiency_of_an_ideal_solar_cell_0.5_μm_thick_by_direct_absorption_percent": 0.0}, "ground_state": {"method": "r²SCAN", "program": "dft", "energy_above_hull_meV_per_atom": 73, "magnetic_order": "ferromagnetic", "kind_of_order_is_decided_in_this_method": false}, "notes_on_the_results": {"notes": ["Every transition is moved up by 1.43 eV, which makes the least direct gap 4.86 eV, as in HSE06. The band gap in HSE06 is 4.53 eV, and without phonons nothing is absorbed between the two.", "The transition across r²SCAN's least direct gap, at Γ, is forbidden or nearly so: its Kane energy 2|p|²/m is under 0.01 eV. The first transition at that point whose mean Kane energy is 1 eV or more lies 2.03 eV higher.", "Direct absorption that is under 1 per μm, but can still matter in a thick piece, begins at the least direct gap of 4.86 eV.", "Up to 12 eV, the mean ε₂, smoothed by 0.1 eV, has peaks of 0.31 at 6.0 eV, 0.35 at 7.5 eV, 2.2 at 10.0 eV and 2.5 at 11.7 eV.", "The remaining notes are on the crystal's structure and ground state.", "The magnetic order is undecided, since the lowest states are too close to rank with confidence."]}, "run_times": {"this_property": ["HSE06 single point with band energies (10 atoms, 3×3×3 k-mesh, bands at 3 k-points, spin-polarised): 18 s on 16 vCPUs (Intel Xeon).", "r²SCAN single point with independent-particle optics (10 atoms, 6×6×6 k-mesh, 103 bands, k·p interpolation between the k-points, spin-polarised): 82 s on 4 vCPUs (Intel Xeon).", "r²SCAN single point with independent-particle optics (10 atoms, 6×6×6 k-mesh, 1 k-point for the optics, 31 empty bands, spin-polarised): 46 s on 4 vCPUs (Intel Xeon).", "Together these used 13 vCPU-minutes."]}}